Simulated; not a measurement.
{"guest": "Cl", "face": "CoAl(110)", "about": "Cl in place of Al, from the face inwards. That bears on whether it gathers at the face of a growing film of CoAl, or is buried in it. The face was cut from the crystal with a = 2.84 Å, with Al and Co outermost. It's the face that NiAl and RhAl have lowest in rev-vdW-DF2, and its surface energy is 5% above that of CoAl's own lowest, (210), at the middle of the film's range of chemical potentials. In r²SCAN+rVV10 a thinner clean slab has a lower magnetic state, which isn't used.", "method": "Plane-wave PAW DFT in VASP 6.6.1, with its usual datasets at 450 eV. rev-vdW-DF2 made the structures, from the proposals of the learned potential PET-MAD. RPBE, BEEF-vdW and r²SCAN+rVV10 are single points on those, with all lengths scaled to each one's own lattice. The face is an ideal one, in a small cell with no other defect, and energies are electronic unless they say otherwise. The slab is Al36Co36, 10.1 Å thick with its lowest 24 atoms held, in a cell of 0.68 nm² by 23.5 Å. Its k-mesh is 3×3 for structures and 4×4 shifted for energies, which are extrapolated from a Gaussian smearing of 0.2 eV, and have a dipole correction. The slab's runs have no spin, and each state was tested for a magnet from one start in rev-vdW-DF2. Against rev-vdW-DF2's, lengths are +1.3% in RPBE, +0.7% in BEEF-vdW, -0.7% in r²SCAN+rVV10. The guest is counted from HCl less ½ H2, in the gas, and the atom that it replaces from solid Al, which needn't be in equilibrium with this compound.", "search": "One Al atom was replaced in each of 3 of its planes. At each site, PET-MAD relaxed 32 starts up to 1.5 Å off the site, and DFT the lowest one or two that stayed within 2.4 Å of it and left the other atoms on theirs. Any structure in which whole planes of the film had slid was set aside, even if lower, since these values are for the unfaulted film. The guest may be lower between the atoms, on top of the face, or where a neighbour has filled the site, none of which is sought here, and nor is any barrier.", "known_errors": ["Our check against measurements, mostly quoted ones, had only lone atoms in pure metals, with no halogen and only two on a lattice site. It added the interstitials' zero-point energies. For the deepest H's energy against the enthalpy of solution in the bulk, in 14 cases (H), rev-vdW-DF2 was off by a mean 0.11 eV (24% of their mean size), and by 21% in the changes between them, which met our mark. The first figure is 42% in RPBE, 52% in BEEF-vdW and 23% in r²SCAN+rVV10. For the face's state against the deepest, beside the enthalpy of segregation, in 15 cases (C, S, Si and H), rev-vdW-DF2 was off by a mean 0.29 eV (23% of their mean size), and by 56% in the changes between them, which missed our mark. The first figure is 25% in RPBE, 25% in BEEF-vdW and 30% in r²SCAN+rVV10. Those on a lattice site were off by 0.70 eV (50%) and 0.75 eV (79%), against measurements that we had marked beforehand as weak.", "In random samples, the differences between a case's states and tops moved by a mean 0.01 eV (1% of their mean size) and at most 0.10 eV, in 174 cases, with two more k-points each way in rev-vdW-DF2. Lone atoms' formation energies then moved by a mean 0.01 eV (1% of their mean size) and at most 0.14 eV, in 171 cases. The Bader charges' grid wasn't tested.", "Our DFT code, a second code with its own datasets, differed on the energies between states and tops by a mean 0.02 eV (1% of their mean size) and at most 0.14 eV, in 122 cases, and in r²SCAN+rVV10 by a mean 0.02 eV (1% of their mean size) and at most 0.15 eV, in 122 cases. It didn't repeat the formation energies.", "On lattice sites, a larger slab moved those differences in rev-vdW-DF2 by a mean 0.11 eV (13% of their mean size) and at most 0.53 eV, in 18 cases, and the formation energies by a mean 0.09 eV (5% of their mean size) and at most 0.59 eV, in 20 cases.", "Between the atoms, a larger slab moved those differences in rev-vdW-DF2 by a mean 0.08 eV (4% of their mean size) and at most 0.37 eV, in 9 cases, and the formation energies by a mean 0.05 eV (4% of their mean size) and at most 0.20 eV, in 9 cases.", "With three times the starts, on the same potential, 1 of 119 states and 1 of 15 tops were new or over 0.05 eV lower."], "sites": [{"site_under_the_outermost_atoms_Å": 0.0, "the_guest_lies": "beside or over the vacancy, rather than in it", "formation_energy_eV": {"rev-vdW-DF2": 1.31, "RPBE": 1.6, "BEEF-vdW": 1.37, "r²SCAN+rVV10": 1.44, "range": "0.29 eV, 20% of their mean size", "signs": "agree"}, "energy_over_that_at_4.1_Å_eV": {"rev-vdW-DF2": -3.98, "RPBE": -4.3, "BEEF-vdW": -4.37, "r²SCAN+rVV10": -4.71, "range": "0.73 eV, 17% of their mean size", "signs": "agree"}, "in_rev-vdW-DF2": {"move_off_the_site_Å": 1.94, "height_over_the_clean_face's_outermost_atoms_Å": 1.45, "nearest_neighbours_Å": {"Co": [2.22, 2.22]}, "bader_charge_e": -0.49, "largest_move_of_a_film_atom_Å": 0.16, "it_and_its_neighbours_Å": "Cl 0.00 0.00 1.45; Co 0.30 1.52 -0.14; Co 1.17 -1.01 -0.15"}}, {"site_under_the_outermost_atoms_Å": 2.1, "the_guest_lies": "in the site", "formation_energy_eV": {"rev-vdW-DF2": 4.43, "RPBE": 5.12, "BEEF-vdW": 4.93, "r²SCAN+rVV10": 5.1, "range": "0.69 eV, 14% of their mean size", "signs": "agree"}, "energy_over_that_at_4.1_Å_eV": {"rev-vdW-DF2": -0.85, "RPBE": -0.78, "BEEF-vdW": -0.8, "r²SCAN+rVV10": -1.04, "range": "0.26 eV, 30% of their mean size", "signs": "agree"}, "in_rev-vdW-DF2": {"move_off_the_site_Å": 0.55, "height_over_the_clean_face's_outermost_atoms_Å": -1.66, "nearest_neighbours_Å": {"Co": [2.1, 2.1, 2.24, 2.24]}, "bader_charge_e": -0.61, "largest_move_of_a_film_atom_Å": 0.36, "it_and_its_neighbours_Å": "Cl 0.00 0.00 -1.66; Co -0.23 1.49 -0.19; Co 0.76 -1.30 -0.19; Co -2.05 0.77 -2.13; Co -1.11 -1.89 -2.14"}}, {"site_under_the_outermost_atoms_Å": 4.1, "the_guest_lies": "in the site", "formation_energy_eV": {"rev-vdW-DF2": 5.29, "RPBE": 5.9, "BEEF-vdW": 5.74, "r²SCAN+rVV10": 6.15, "range": "0.86 eV, 15% of their mean size", "signs": "agree"}, "in_rev-vdW-DF2": {"move_off_the_site_Å": 0.44, "height_over_the_clean_face's_outermost_atoms_Å": -3.79, "nearest_neighbours_Å": {"Co": [2.18, 2.18, 2.23, 2.23], "Al": [2.59]}, "bader_charge_e": -0.64, "largest_move_of_a_film_atom_Å": 0.19, "it_and_its_neighbours_Å": "Cl 0.00 0.00 -3.79; Co -0.73 1.23 -2.15; Co 0.21 -1.42 -2.15; Co 1.14 1.89 -4.12; Co 2.07 -0.76 -4.11; Al 1.73 0.61 -1.96"}}], "run_times": ["rev-vdW-DF2 single points on a crystal at several volumes in VASP, 2 runs (1 to 2 atoms): 338 to 364 s each on 16 vCPUs (AMD EPYC).", "RPBE single points on a crystal at several volumes in VASP, 2 runs (1 to 2 atoms): 19 to 24 s each on 16 vCPUs (AMD EPYC).", "BEEF-vdW single points on a crystal at several volumes in VASP, 2 runs (1 to 2 atoms): 347 to 388 s each on 16 vCPUs (AMD EPYC).", "r²SCAN+rVV10 single points on a crystal at several volumes in VASP, 2 runs (1 to 2 atoms): 83 to 100 s each on 16 vCPUs (AMD EPYC).", "a search with the learned potential PET-MAD, 4 runs (72 atoms): 66 to 98 s each on 16 vCPUs (AMD EPYC).", "rev-vdW-DF2 relaxation of a slab in VASP, with the learned potential PET-MAD choosing the steps, 6 runs (72 atoms): 583 to 1,550 s each on 16 vCPUs (AMD EPYC).", "rev-vdW-DF2 single point on a slab in VASP, with Bader's charges by critic2, 4 runs (72 atoms): 602 to 739 s each on 16 vCPUs (AMD EPYC, Intel Xeon).", "RPBE, BEEF-vdW and r²SCAN+rVV10 single points on a slab in VASP, 4 runs (72 atoms): 2,730 to 3,549 s each on 16 vCPUs (AMD EPYC, Intel Xeon).", "rev-vdW-DF2 test for spin in VASP, 4 runs (72 atoms): 2,163 to 13,049 s each on 16 vCPUs (AMD EPYC, Intel Xeon).", "rev-vdW-DF2 relaxation of a molecule, and its single points in four functionals, in VASP, 2 runs (2 atoms): 132 to 182 s each on 16 vCPUs (AMD EPYC)."]}